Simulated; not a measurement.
{"formula": "Ba6BiB3S12", "space_group": "P2_1/c", "property": "relaxed structure and ground state", "method": {"name": "BEEF-vdW", "program": "VASP 6.6.1", "in_general": "The crystal is relaxed with density functional theory in VASP, a plane-wave PAW code, using BEEF-vdW, a nonlocal van der Waals functional that was trained on molecules, solids and surfaces, with spin. DFT starts from a learned potential's guess (PET-MAD or PET-OMat) where that lies near the starting structure, and from the starting structure too where the guess goes far. A few collinear magnetic orders are tried wherever a moment survives, and the relaxation keeps the starting symmetry unless such an order lowers it. All this is at 0 K, for perfectly ordered crystals, without zero-point energy, spin–orbit coupling or a Hubbard U. VASP gives the energies, forces and stresses, and our own optimiser moves the atoms and the cell, with the stress corrected for the finite cutoff.", "caveats": ["Spin–orbit coupling, which is left out, may narrow this gap. In our tests on 266 insulators with bismuth, pooled over methods from PBE and r²SCAN to hybrids and G₀W₀, it took 0.45 eV off the gap in the median, and up to 1.7."]}, "structure": {"cell": {"a": 13.123, "b": 21.372, "c": 8.598, "beta": 102.04}, "sites": [["Ba", "4e", 0.0124, 0.1556, 0.3593], ["Ba", "4e", 0.1084, 0.6335, 0.664], ["Ba", "4e", 0.2604, 0.0816, 0.0604], ["Ba", "4e", 0.2671, 0.0098, 0.5541], ["Ba", "4e", 0.3692, 0.6388, 0.4065], ["Ba", "4e", 0.4898, 0.6637, 0.9614], ["Bi", "4e", 0.2583, 0.2487, 0.736], ["B", "4e", 0.0566, 0.0075, 0.7672], ["B", "4e", 0.2453, 0.7218, 0.0262], ["B", "4e", 0.4725, 0.529, 0.7339], ["S", "4e", 0.0784, 0.0155, 0.2437], ["S", "4e", 0.093, 0.0855, 0.7074], ["S", "4e", 0.1006, 0.2059, 0.0283], ["S", "4e", 0.1553, 0.7297, 0.3903], ["S", "4e", 0.1614, 0.5471, 0.348], ["S", "4e", 0.2225, 0.6376, 0.0315], ["S", "4e", 0.2621, 0.1495, 0.4116], ["S", "4e", 0.34, 0.5556, 0.7328], ["S", "4e", 0.3626, 0.746, 0.654], ["S", "4e", 0.3989, 0.2066, 0.094], ["S", "4e", 0.4335, 0.0846, 0.8159], ["S", "4e", 0.4923, 0.5512, 0.2065]], "relaxed_in": "BEEF-vdW", "starting_structure": "a measured one from the Crystallography Open Database", "before_relaxation": {"space_group": "P2_1/c", "cell": {"a": 12.946, "b": 21.17, "c": 8.421, "beta": 101.69}, "sites": [["Ba", "4e", 0.0121, 0.1581, 0.3697], ["Ba", "4e", 0.1096, 0.6322, 0.659], ["Ba", "4e", 0.2637, 0.0824, 0.0614], ["Ba", "4e", 0.2684, 0.012, 0.5496], ["Ba", "4e", 0.369, 0.6377, 0.4052], ["Ba", "4e", 0.4862, 0.6665, 0.9697], ["Bi", "4e", 0.26, 0.247, 0.738], ["B", "4e", 0.057, 0.0057, 0.7698], ["B", "4e", 0.2371, 0.7207, 0.0279], ["B", "4e", 0.472, 0.5306, 0.7349], ["S", "4e", 0.0785, 0.0187, 0.2383], ["S", "4e", 0.0923, 0.0848, 0.7096], ["S", "4e", 0.1096, 0.2049, 0.0266], ["S", "4e", 0.135, 0.7372, 0.3934], ["S", "4e", 0.1645, 0.5486, 0.3459], ["S", "4e", 0.2303, 0.6353, 0.0316], ["S", "4e", 0.2629, 0.1525, 0.4189], ["S", "4e", 0.3371, 0.5563, 0.7297], ["S", "4e", 0.3468, 0.74, 0.659], ["S", "4e", 0.4086, 0.206, 0.1158], ["S", "4e", 0.4334, 0.0874, 0.8146], ["S", "4e", 0.4934, 0.5497, 0.2036]]}}, "values": {"volume_Å3_per_atom": 26.8, "density_g_per_cm3": 4.08, "formation_energy_eV_per_atom": -1.499, "band_gap_eV": 2.67, "least_direct_gap_eV": 2.7, "magnetic_order": "none"}, "measured": ["The calculation began from the structure of COD 4342933 (Li et al., Inorganic Chemistry, 2015, doi:10.1021/acs.inorgchem.5b00189)."], "notes_on_the_results": {"notes": ["Relaxed Ba₆BiB₃S₁₂: space group P2_1/c, 88 atoms in the primitive cell, 26.80 Å³ per atom, 4.08 g/cm³", "Neighbours: Ba1 and Ba2 have 8 S at 3.16 to 3.49 Å [more S from 4.13 Å]. Ba3 and Ba6 have 9 S at 3.19 to 3.91 Å. Ba4 has 8 S at 3.20 to 3.41 Å. Ba5 has 9 S at 3.14 to 3.41 Å. Bi has 4 S (3 at 2.60 to 2.64 and 1 at 3.36 Å) [BiS₃ trigonal pyramid; 1 more S at 3.51 Å]. B1, B2 and B3 have 3 S at 1.81 to 1.84 Å. S1, S2, S4, S9, S11 and S12 have 1 B at 1.81 to 1.84 Å and 4 Ba at 3.14 to 3.50 Å. S3 and S7 have 1 Bi at 2.62 to 2.64 Å and 4 Ba at 3.22 to 3.46 Å. S5, S6 and S8 have 1 B at 1.82 to 1.83 Å and 5 Ba at 3.20 to 3.72 Å. S10 has 2 Bi at 2.60 and 3.36 Å and 4 Ba (2 at 3.21, 1 at 3.37 and 1 at 3.91 Å). The shortest Ba–B distance is 3.46 Å and Ba–Bi 3.93 Å.", "DFT ends in this structure both from the starting structure and from a learned potential's guess.", "Formation energy: −1.499 eV per atom, from bcc Ba (space group Im-3m), rhombohedral Bi (space group R-3m), α-rhombohedral B (space group R-3m) and orthorhombic S₈ (space group Fddd).", "Magnetism: no moments survive from a start with parallel spins.", "Band gap (BEEF-vdW): 2.67 eV, indirect, from the zone-boundary point k = (0.5, 0, 0) to a point near k = (0.01, 0, −0.1). At their nearest, the two edges' k-points lie 0.25 Å⁻¹ apart. The least direct gap is 2.70 eV, at a point near k = (0.03, 0, −0.1). Spin–orbit coupling, which is left out, may narrow this gap. In our tests on 266 insulators with bismuth, pooled over methods from PBE and r²SCAN to hybrids and G₀W₀, it took 0.45 eV off the gap in the median, and up to 1.7. Here k is in the reciprocal axes of the conventional cell."]}, "run_times": {"this_calculation": ["The learned potential PET-MAD, first guess at the structure, which DFT may not use (88 atoms): 37 s on 4 vCPUs (AMD EPYC).", "VASP, BEEF-vdW single point, 3 runs (88 atoms): from 25 min (4 k-points, spin-polarised, light settings) to 61 min (12 k-points) on 32 vCPUs (AMD EPYC), summing to 2.0 h.", "The learned potential PET-OMat, finite-difference Hessian to precondition DFT's relaxation, 2 runs (88 atoms): 35 to 36 s each on 4 vCPUs (AMD EPYC).", "VASP, BEEF-vdW relaxation, 2 runs (88 atoms): 66 min (4 k-points, 5 steps) and 93 min (3 k-points, 6 steps) on 32 vCPUs (AMD EPYC).", "VASP, BEEF-vdW single point with band energies (88 atoms, 6 k-points, bands at 149 k-points): 8.1 h on 32 vCPUs (AMD EPYC).", "Together these used 407 vCPU-hours."]}}